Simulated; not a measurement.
{"formula": "Eu2Au2Sn5", "space_group": "P2_1/m", "property": "Bader charges", "method": {"name": "r²SCAN, with Bader's analysis of the density", "program": "our DFT code", "known_error": "In our tests on over 100 crystals, our DFT code's and VASP's mean charges of an element differed by 0.01 e in the median, and by about 0.3 e at most, in perchlorates, where our DFT code's match a calculation with all the electrons."}, "notes": ["Sites are numbered by element in the order of the structure's list, and are given only where an element's atoms differ by 0.05 e or more.", "A Bader charge is not an oxidation state: in a salt it's usually smaller, and in an alloy it also counts how the atoms share the space.", "Our own script averages the atoms' charges, and gives any maximum of the density on a bond between two like atoms of a non-metal or metalloid to those atoms.", "Electrons between the atoms, as in an electride, count as an atom's unless the density has a maximum there.", "The values leave out spin–orbit coupling.", "The remaining notes are on the crystal's structure and ground state.", "So a metal's formation energy can be about 0.1 eV too high for each Sn atom, as our fit to measured intermetallics also finds, with a wide scatter. That changes its energy above the hull only where elemental Sn is a competing phase.", "r²SCAN can choose the wrong magnetic order in a metal."], "caution": "The crystal's structure or ground state is in some doubt; see the notes after the results.", "values": {"mean_charges_e": {"Eu": 1.33, "Au": -1.14, "Sn": -0.07}, "charges_of_unlike_sites_e": {"Au1": -1.18, "Au2": -1.1, "Sn1": 0.16, "Sn2": -0.15, "Sn3": -0.16, "Sn4": -0.23, "Sn5": 0.01}, "mean_basin_volumes_Å3": {"Eu": 20.8, "Au": 26.8, "Sn": 26.7}}, "structure": {"cell": {"a": 9.506, "b": 4.602, "c": 10.451, "beta": 91.64}, "sites": [["Eu", "2e", 0.0988, 0.25, 0.2522], ["Eu", "2e", 0.6369, 0.25, 0.2539], ["Au", "2e", 0.1498, 0.25, 0.8745], ["Au", "2e", 0.8229, 0.25, 0.5274], ["Sn", "2e", 0.1068, 0.25, 0.6155], ["Sn", "2e", 0.3825, 0.25, 0.4846], ["Sn", "2e", 0.3969, 0.25, 0.0205], ["Sn", "2e", 0.6315, 0.25, 0.74], ["Sn", "2e", 0.8681, 0.25, 0.9767]], "relaxed_in": "r²SCAN", "starting_structure": "a measured one from the Crystallography Open Database"}, "ground_state": {"method": "r²SCAN", "program": "our DFT code", "energy_above_hull_meV_per_atom": 22, "magnetic_order": "antiferromagnetic", "kind_of_order_is_decided_in_this_method": false}, "notes_on_the_results": {"notes": ["The remaining notes are on the crystal's structure and ground state.", "The magnetic order is undecided, since the lowest states are too close to rank with confidence.", "Spin–orbit coupling takes the ground state's density of states at the Fermi level from 0.45 to 0.55 per eV per atom."]}, "run_times": {"this_property": ["Our DFT code, r²SCAN single point with Bader charges (36 atoms, 120 k-points, spin-polarised): 21 min on 16 vCPUs (AMD EPYC)."]}}